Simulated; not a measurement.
{"series": "Capture at the (+3/+2) level of C_N in wurtzite AlN, alone and with a neighbouring defect", "what_changes": "the neighbour", "about": "These values are gathered from the members' own records, and the series may have further members that aren't given here. A pair of members is compared in the methods that have both. The methods disagree on it if two put it in opposite orders, each by more than any stated margin, and it's otherwise too close to tell if one is within that margin. Signs are counted likewise. A percentage is null where the mean size is within the margin. Agreement between methods doesn't show that they're right.", "quantities": [{"quantity": "the level above the valence band, in eV"}, {"quantity": "the mean of the two charges' relaxation energies, in eV"}, {"quantity": "the classical barrier to capturing a hole, in eV, where the level is in the gap and the curves give one under 2.5", "methods_and_checks": ["DFT, in supercells of 120 to 224 sites, with the screened hybrid HSE06, r²SCAN with 1/ε∞ of exact exchange (DD-r²SCAN), the middle-range hybrid HISS and plain r²SCAN. Each has its own band edges and its own curves, along the line between the two charges' minima. A small v is a vacancy. These missed their lab check: half of 16 in HSE06 were 0.12 to 2.3 eV where the measured activation energy is under 0.09, so a high one doesn't show that the real capture is slow."], "members": [{"member": "C_N", "note": "+3 is never the stable charge. +2 is never the stable charge. Its own record has further notes.", "DD-r²SCAN": 0.07, "HISS": 0.07}, {"member": "C_N–v_Al", "note": "Its own record has further notes. In C_N–v_Al(+3), C has left its site. In C_N–v_Al(+2), C has left its site. DD-r²SCAN's and HISS's rest on an extended curve. In HSE06 the carrier moves to other atoms on the way to the valence band, and the curves follow it.", "HSE06": 0.0, "DD-r²SCAN": 0.04, "HISS": 0.02, "r²SCAN": 0.06}, {"member": "C_N–v_N", "DD-r²SCAN": 0.01, "HISS": 0.02}, {"member": "B_Al–C_N", "note": "Its own record has further notes. In B_Al–C_N(+2), C has left its site.", "HSE06": 0.02, "DD-r²SCAN": 0.0, "HISS": 0.0}, {"member": "C_N–Mg_Al", "note": "+3 is never the stable charge. +2 is never the stable charge.", "HSE06": 0.04, "DD-r²SCAN": 0.01, "HISS": 0.0}, {"member": "C_N–Sc_Al", "note": "+2 is never the stable charge. Its own record has further notes. In C_N–Sc_Al(+3), C has left its site.", "HSE06": 0.08, "DD-r²SCAN": 0.02, "HISS": 0.03}, {"member": "C_N–Zn_Al", "note": "+2 is never the stable charge. Its own record has further notes. In C_N–Zn_Al(+3), Zn has left its site. In C_N–Zn_Al(+2), Zn has left its site.", "HSE06": 0.09, "r²SCAN": 0.0}, {"member": "C_N–Y_Al", "note": "+2 is never the stable charge. Its own record has further notes. In C_N–Y_Al(+3), C has left its site.", "HSE06": 0.04, "DD-r²SCAN": 0.0, "HISS": 0.01}, {"member": "C_N–Zr_Al", "note": "+2 is never the stable charge. Its own record has further notes."}, {"member": "C_N–Hf_Al", "note": "+2 is never the stable charge. Its own record has further notes."}]}]}